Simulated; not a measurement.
{"property": "XPS core-level shifts at a defect", "host": "hexagonal La₂O₃", "formula": "La2O3", "space_group": "P-3m1", "defect": "Ge on a site of La next to N on a site of O", "symbol": "Ge_La–N_O(+2)", "charge": 2, "series": ["Core-level shifts of Ge in hexagonal La₂O₃", "Core-level shifts of N in hexagonal La₂O₃", "Core-level shifts of the host's atoms around a guest on a site of La next to N on a site of O in hexagonal La₂O₃"], "method": "Every value is calculated by DFT, and not measured, in the plane-wave PAW program VASP 6.6.1. The cell has 120 sites, on a lattice from r²SCAN in our DFT code, with one mean-value k-point, a cutoff of 410 eV, a finer grid for the density than usual and the PAW files Ge_d_GW, La, N and O. The start is the lowest state of this charge in an earlier search of many sites, shapes and spins, in r²SCAN and HSE06. Its relaxation is in the meta-GGA r²SCAN, as a closed shell. That state's bonds, charges and core levels are used to choose at most three atoms, within 5.5 Å of the defect. On that structure, r²SCAN, the screened hybrid HSE06 and the GGA PBEsol give each one's binding energy as the difference of two total energies (ΔSCF), without and with a whole core hole. Its electron leaves the cell, the valence electrons relax, and the atoms and the other core electrons are held. The hole has no spin, and there is no spin–orbit coupling. Such an energy holds a constant of the PAW file, so only its shift is given, from a reference in the same supercell. Our own code aligns each cell with the perfect one by its far atoms' core levels, and takes out the potential of a charged defect's images, as Kumagai and Oba's point charges (Phys. Rev. B 89, 195205) in the crystal's calculated static permittivity. Bader charges are from critic2, with the smooth valence density summed in the whole density's basins, so they can differ from all-electron ones. The warm-ups start from neutral atoms' density, which in a charged cell draws a harmless warning from VASP's mixer (BRMIX).", "definitions": "A positive shift is to a higher binding energy. It's that between two peaks of one sample, with one Fermi level, in the limit of few defects. A defect that moves the Fermi level also moves all the peaks together, which isn't counted. A charged defect's own potential is counted, with no screening by free carriers or by a nearby defect of the other sign. The initial-state part is from the Kohn–Sham core level in the ground state, and the screening part is the rest, which is negative where the electrons screen the hole better than at the reference. The final state is the one that an SCF with a closed shell reached, and there are no satellites, widths or intensities. Few atoms lie beside a dilute defect, so a shift doesn't show that its peak could be seen. A small v is a vacancy.", "lab_check": "This method missed its lab check, whose mark was a mean miss of 25%. On 36 shifts of a host's atom with one or two known bonds changed, r²SCAN's mean miss was 0.63 eV, or 56% of the measured shifts' mean size (59% in HSE06 and 52% in PBEsol). Of the 34 that were measured at 0.3 eV or more, it gave 33 the right sign and 1 almost no shift, but it gave the smaller shift of Si–H in silicon the wrong sign. All are lines of O, C, Si, Ge or As, so no metal's line was checked, and none was measured at a lone defect in a bulk crystal. They are of the same bond at a surface, at an interface or in a film, where its strain, screening and charge differ. Our shift was too large in 13 of the 14 where our defect was charged (mostly O–H), and too small in 15 of the 22 where it was neutral. On 6 shifts between two forms of a guest, mostly in heavily doped or implanted samples, r²SCAN's mean miss was 2.55 eV (89%), with every sign right. Most of that miss is from two shifts in SiO₂ between forms of opposite charge, which it made about 2.5 times too large.", "known_error": "In our tests in r²SCAN, a cell about twice as large moved 35 shifts at 16 charged defects by a mean 0.02 eV (1.5% of their mean size) and at most 0.08, and 12 shifts at 6 neutral ones by a mean 0.04 eV (6%) and at most 0.15, at a deep defect in silicon. A cutoff of 600 eV with harder PAW files for the light elements moved 20 shifts by a mean 0.01 eV (0.7%). Like atoms' core levels in the perfect cells differ by up to 0.04 eV, and mostly by under 0.01, so a shift of under 0.1 eV means little. Searching 61 defects again, with three times the random moves, found a lower state at 7 of their 183 stable charges (4%).", "lines": [{"line": "Ge 2p", "atom": "Ge1", "which": "the defect's own Ge", "neighbours_in_r²SCAN": "3 O at 1.79 to 1.81 Å and 1 N at 1.86 Å", "Bader_charge_in_r²SCAN_e": 2.24, "against": "the line of Ge_La(+1) in the same crystal", "shift_eV": {"r²SCAN": -0.22, "HSE06": -0.21, "PBEsol": -0.2}, "agreement_between_methods": "The three methods agree on the sign. They span 0.02 eV, or 10% of their mean size.", "parts_in_r²SCAN_eV": {"initial_state": -0.01, "screening": -0.21}, "alignment_and_images_included_in_r²SCAN_eV": 0.11, "reference_sites_in_r²SCAN": [{"neighbours": "4 O at 1.77 to 1.82 Å", "Bader_charge_e": 2.36}]}, {"line": "N 1s", "atom": "N2", "which": "the defect's own N", "neighbours_in_r²SCAN": "1 O at 1.52 Å, 1 Ge at 1.86 Å and 2 La at 2.59 to 2.60 Å", "Bader_charge_in_r²SCAN_e": -0.95, "against": "the line of N_O(-1) in the same crystal", "shift_eV": {"r²SCAN": 3.85, "HSE06": 3.92, "PBEsol": 3.65}, "agreement_between_methods": "The three methods agree on the sign. They span 0.27 eV, or 7% of their mean size.", "parts_in_r²SCAN_eV": {"initial_state": 3.32, "screening": 0.53}, "alignment_and_images_included_in_r²SCAN_eV": 0.17, "reference_sites_in_r²SCAN": [{"neighbours": "4 La at 2.33 to 2.39 Å and 3 O at 2.96 to 2.97 Å", "Bader_charge_e": -1.71}]}, {"line": "O 1s", "atom": "O3", "which": "the O whose bonds the defect changes most, or one of several such, which is on or near a site of its own, 1.5 Å from the nearest part of the defect", "neighbours_in_r²SCAN": "1 N at 1.52 Å and 5 La at 2.65 to 2.90 Å", "Bader_charge_in_r²SCAN_e": -0.95, "against": "the line of O on the same kind of site in the perfect crystal", "shift_eV": {"r²SCAN": 2.51, "HSE06": 2.53, "PBEsol": 2.45}, "shift_from_the_mean_line_of_all_its_sites_eV": {"r²SCAN": 2.25, "HSE06": 2.26, "PBEsol": 2.18}, "agreement_between_methods": "The three methods agree on the sign. They span 0.08 eV, or 3% of their mean size.", "parts_in_r²SCAN_eV": {"initial_state": 2.19, "screening": 0.32}, "alignment_and_images_included_in_r²SCAN_eV": 0.07, "reference_sites_in_r²SCAN": [{"is_this_atom's": true, "share": 0.33, "neighbours": "6 La at 2.73 Å", "Bader_charge_e": -1.44, "shift_from_the_mean_eV": -0.27}, {"share": 0.67, "neighbours": "4 La at 2.37 to 2.45 Å", "Bader_charge_e": -1.37, "shift_from_the_mean_eV": 0.13}]}], "structure_in_r²SCAN": {"shape": "One Ge lies 0.50 Å from a 7-fold site of La, with 3 O at 1.79 to 1.81 Å and 1 N at 1.86 Å. One N lies between the sites, with 1 O at 1.52 Å, 1 Ge at 1.86 Å and 2 La at 2.59 to 2.60 Å. A 4-fold site of O is empty, 2.42 Å from the Ge and 1.64 Å from the N. Those two atoms are 1.86 Å apart. The empty site of O is of kind 2 of 2, which has 4 La at 2.37 to 2.45 Å in the perfect crystal.", "largest_force_eV_per_Å": 0.02, "triplet_above_the_closed_shell_at_this_structure_and_k_point_eV": 3.08, "nearest_and_most_shifted_atoms": {"columns": "atom, x, y and z (Å from the defect's middle), Bader charge (e), and initial-state shift (eV; Ge 2p, La 3d, N 1s and O 1s) from its own site in the perfect crystal, or for one of the defect's own atoms from its reference", "rows": ["Ge1 -1.082 0.725 0.274 +2.24 -0.01", "N2 0.002 -0.389 -0.751 -0.95 +3.32", "O3 -0.807 -1.407 -1.533 -0.95 +2.19", "O4 -2.675 -0.092 0.336 -1.35 +1.07", "O5 -0.977 2.513 0.152 -1.34 +1.06", "O6 -0.706 0.645 2.046 -1.38 +1.02", "La7 1.097 -2.678 -0.200 +2.08 +0.28", "La8 3.108 0.877 -0.279 +2.09 +0.25", "La9 1.078 -0.227 -3.107 +2.12 +0.07", "O10 2.863 0.703 2.121 -1.38 +0.24", "O11 1.082 -2.480 2.176 -1.38 +0.29", "La12 1.113 -0.380 3.239 +2.09 +0.11", "O13 3.039 -1.419 -1.563 -1.44 +0.21", "O14 1.514 2.114 -1.732 -1.39 -0.17", "O15 -3.208 2.047 -1.854 -1.40 -0.13", "O16 -0.894 0.849 -3.811 -1.36 +0.10", "La17 -2.858 -2.599 -0.181 +2.11 +0.46", "La18 -2.893 4.137 -0.237 +2.12 +0.31", "La19 1.107 4.094 -0.251 +2.12 +0.34", "La20 -0.883 -3.749 2.900 +2.11 +0.32"]}, "references": {"Ge_La(+1)": "One Ge lies 0.79 Å from a 7-fold site of La, with 4 O at 1.77 to 1.82 Å.", "N_O(-1)": "One N lies on a 4-fold site of O, with 4 La at 2.33 to 2.39 Å and 3 O at 2.96 to 2.97 Å. The site of O that holds N is of kind 2 of 2, which has 4 La at 2.37 to 2.45 Å in the perfect crystal."}, "primitive_cell_Å": ["3.9352 0.0000 0.0000", "-1.9676 3.4080 0.0000", "0.0000 0.0000 6.1270"], "supercell_matrix": [[2, 4, 0], [2, -2, 0], [-1, -2, -2]], "nearest_image_Å": 13.6}, "run_times": ["r²SCAN relaxation in VASP, with core levels and a triplet's single point, 3 runs (120 atoms): 1,660 to 5,160 s each on 16 vCPUs (AMD EPYC).", "r²SCAN relaxation of the perfect cell in VASP, with core levels (120 atoms): 924 s on 16 vCPUs (AMD EPYC).", "r²SCAN single point in VASP, for Bader charges, with no result: 3,294 s on 16 vCPUs (AMD EPYC).", "r²SCAN single point in VASP, and its Bader charges in critic2 (120 atoms): 334 s on 32 vCPUs (AMD EPYC).", "r²SCAN single point in VASP, and its Bader charges in critic2, 3 runs (120 atoms): 773 to 1,256 s each on 16 vCPUs (AMD EPYC, Intel Xeon).", "r²SCAN single points without a core hole and with each, in VASP, from a semilocal warm-up, 4 runs (120 atoms): 927 to 2,287 s each on 16 vCPUs (AMD EPYC).", "HSE06 single point without a core hole, in VASP, from a semilocal warm-up, 4 runs (120 atoms): 1,486 to 1,922 s each on 16 vCPUs (AMD EPYC).", "HSE06 single point with a core hole, in VASP, from a semilocal warm-up, 7 runs (120 atoms): 1,311 to 2,248 s each on 16 vCPUs (AMD EPYC, Intel Xeon).", "PBEsol single points without a core hole and with each, in VASP, from a semilocal warm-up, 4 runs (120 atoms): 292 to 1,022 s each on 16 vCPUs (AMD EPYC).", "PBEsol single point without a core hole, in VASP, from a semilocal warm-up (120 atoms): 240 s on 16 vCPUs (AMD EPYC)."]}